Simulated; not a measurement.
{"material": "amorphous SiO₂/largely crystalline HfO₂ with an oxide layer of Gd, at 3.6×10¹⁴ cations/cm²", "family": "thinner and thicker dipole layers between amorphous silica and largely crystalline hafnia", "design": {"dopant": "Gd", "codopant": null, "share": 50, "cations": 4}, "added_cations_1e14_per_cm2": {"Gd": 3.63}, "method": "Learned potentials made this structure. NEP89 quenched the two films, and PET-MAD relaxed them, and then, with every mass set to 25 u, melted the middle of the stack at 5000 K, held it at 3200 K for 4.5 ps, cooled it to 1400 K in 9 ps and then to 100 K, and relaxed it. r²SCAN in VASP at 420 eV (PAW, Γ point, dipole correction) then relaxed it for up to 12 steps, towards 0.12 eV/Å. Atoms tagged 0 stayed where the potentials put them, and those tagged 2 moved as one body. A threshold shift is the vacuum step of a blank, which is the same stack with a layer of HfO₂, less this stack's. The learned potential is poor for open 4f shells, so it melted Y in place of Gd, and only the DFT relaxation tells the two apart. There Gd is trivalent, with its 4f electrons held in the core, so their levels are left out of the gap. Our DFT code has no PAW file of Eu, Gd or Yb with 4f in the core, so VASP calculated these cells. The undoped ones are our DFT code's. The blank's layer has as many cations as this one. What HSE06 adds to the blank is taken from a blank with eight. No cell was tested for whether bonds still join the silica to the hafnia.", "check_against_measurements": "At this dose the method failed its check. With La, Al and Y, mean shifts from the blank were 0.165 V off, where predicting no shift gives 0.166, though the three came out in the measured order. From the stack with no layer, which wasn't the check's zero, they were 0.05 V off. The measured values were interpolated or scaled from other doses, and the other elements and quantities are unchecked at this one. Measured with Gd alone, in other stacks: about −0.35 V from a cap of unknown dose, though +0.11 V without the gate's silicon overlayer (Caraveo-Frescas et al., Applied Physics Letters, 2012).", "limits": "There is no silicon channel, gate metal or fixed charge, and the layer was put at the interface by hand. The potentials have no explicit long-range electrostatics. PET-MAD's energies favour large dipoles more than r²SCAN's do, so it probably exaggerates differences between layers. The slab's free faces can set its gap. The melt's height is fixed by an assumed volume for each oxide, which the added thickness mostly repeats.", "note": "This is one small glass. Its step scatters from glass to glass by 0.6 to 1.2 V, depending on the layer, so only the mean of many is a prediction. A state's shares are of its weight inside VASP's PAW spheres, and another division would give other shares.", "zero_of_the_shifts": "The blank only adds HfO₂ to HfO₂, which should shift nothing, yet its vacuum step lies 0.21 ± 0.05 V from that of the stack with no layer, for an unknown cause. So the zero of these shifts is unsure by about that much, and those from the blank were mostly more negative than the measured ones.", "threshold_shift_of_all_cells_V": {"mean": -0.266, "standard_error": 0.08, "cells": 127, "mean_from_the_stack_with_no_layer": -0.051}, "r2SCAN": {"vacuum_step_hafnia_less_silica_eV": -1.926, "slab_gap_eV": 3.668, "highest_filled_state_shares": {"Si": 0.01, "O": 0.97, "Hf": 0.0, "Gd": 0.03}, "lowest_empty_state_shares": {"Si": 0.0, "O": 0.14, "Hf": 0.86, "Gd": 0.0}, "threshold_shift_V": 0.579, "largest_force_left_eV_per_angstrom": 0.174, "dopants": {"Gd": {"effective_coordination_number": 4.59, "oxygen_bond_angstrom": 2.237, "share_of_its_oxygens_on_Si": 0.5, "share_of_its_oxygens_on_Hf": 0.56}}, "Si_O_Si_bridges": 41, "oxygens_on_one_Si": 14, "O_O_bonds": 0}, "structure_from_the_learned_potentials": {"cell_angstrom": [10.5, 10.5, 28.0], "elements": "Si O Si O O Si Si O Si O O O O Si O Si O O O O Si O Si O O Si Si Si O O O O Si O O Si O O O Si O O O Si O Si O O O O O O O Si Si O O O O O O O Si Si Si O Si O O Si O O Hf Hf Hf Hf Hf O O O Hf Hf O Hf Hf O O O O O O Hf O O O O O O Hf Hf O Hf O O O O O O Hf O O O Hf O Hf O Hf Hf O O O O O Hf O Hf O O O O O Hf Hf O Hf Hf O O O O O O O O O O O Gd Gd Gd Gd O O O", "tags": "1111001010010000000001011110000101010010101000101011001100011111111100112221222221112211211212121111121211121212221211212212121212211221211121221111111111", "positions_angstrom": [[7.215, 4.81, 9.207], [4.099, 4.029, 11.655], [2.615, 4.644, 11.374], [2.65, 1.164, 12.241], [0.617, 8.298, 5.81], [5.634, 7.336, 8.491], [8.588, 5.811, 14.294], [6.863, 6.361, 8.94], [1.351, 1.781, 11.487], [8.092, 10.269, 7.886], [0.619, 5.64, 5.946], [4.889, 7.93, 9.795], [3.835, 1.949, 5.32], [0.667, 4.243, 6.776], [4.625, 6.351, 7.665], [8.202, 0.136, 6.292], [4.425, 3.103, 7.561], [7.179, 9.641, 5.48], [0.771, 4.534, 8.374], [8.822, 2.155, 8.521], [4.677, 1.736, 8.4], [6.03, 3.987, 9.927], [8.435, 2.931, 7.154], [2.77, 9.551, 9.684], [8.611, 7.578, 11.456], [3.032, 7.206, 13.032], [5.061, 3.044, 10.815], [1.352, 7.004, 6.406], [7.817, 1.752, 6.169], [5.42, 7.312, 5.318], [9.778, 3.491, 6.454], [0.203, 9.38, 10.496], [3.579, 0.453, 5.963], [2.192, 0.549, 15.08], [2.006, 3.444, 6.343], [4.006, 9.035, 10.568], [9.753, 10.49, 5.812], [1.272, 7.04, 8.039], [2.409, 5.828, 12.491], [5.799, 8.831, 5.885], [3.398, 8.431, 11.985], [2.869, 7.014, 5.857], [1.533, 3.44, 11.458], [7.788, 0.97, 8.935], [6.238, 1.427, 8.724], [0.658, 9.84, 6.308], [8.398, 4.971, 10.322], [2.009, 0.063, 5.753], [0.128, 6.181, 10.439], [0.725, 9.852, 7.917], [7.758, 0.428, 10.465], [7.157, 10.262, 12.777], [3.978, 0.544, 7.541], [3.627, 3.347, 6.166], [5.001, 2.584, 15.598], [1.24, 1.195, 9.949], [5.976, 8.555, 7.478], [4.214, 4.76, 5.567], [7.401, 4.099, 7.677], [3.942, 0.943, 18.726], [9.574, 7.606, 18.4], [4.103, 2.12, 9.861], [9.186, 6.11, 11.25], [1.144, 5.873, 9.215], [6.455, 0.471, 11.567], [7.096, 6.433, 14.174], [1.199, 10.102, 9.499], [8.563, 1.306, 15.384], [4.566, 9.791, 5.402], [4.319, 6.324, 6.062], [9.297, 5.531, 12.841], [2.544, 5.47, 9.963], [6.893, 4.375, 21.15], [9.481, 2.622, 22.248], [4.23, 9.624, 22.241], [5.436, 5.939, 15.107], [9.483, 9.622, 22.246], [8.334, 0.875, 22.674], [5.484, 6.123, 20.665], [2.762, 6.124, 20.861], [1.647, 4.375, 21.152], [5.33, 6.086, 18.546], [6.267, 2.619, 16.779], [0.138, 2.771, 18.449], [9.48, 6.121, 22.248], [5.524, 4.378, 22.625], [8.999, 9.972, 17.588], [4.205, 4.454, 18.655], [0.274, 7.877, 22.614], [4.17, 7.856, 18.89], [0.869, 2.184, 16.715], [1.647, 7.875, 21.145], [2.009, 7.927, 14.07], [8.332, 4.375, 22.676], [4.38, 6.97, 13.85], [0.273, 4.37, 22.622], [6.53, 0.901, 18.966], [3.712, 9.644, 16.993], [2.882, 7.88, 17.374], [2.488, 0.887, 17.04], [6.74, 5.935, 16.916], [6.896, 7.87, 21.146], [5.064, 4.043, 14.938], [2.76, 2.627, 20.864], [6.68, 7.862, 18.979], [5.047, 1.339, 14.646], [9.357, 6.98, 15.234], [0.235, 2.617, 20.666], [5.041, 2.676, 18.618], [8.014, 6.121, 20.854], [4.292, 6.593, 16.692], [5.481, 2.633, 20.665], [6.897, 0.875, 21.146], [2.76, 9.626, 20.853], [0.079, 9.418, 18.593], [5.523, 0.876, 22.613], [7.67, 0.852, 16.991], [5.196, 9.737, 18.547], [8.334, 7.868, 22.674], [1.358, 4.323, 19.03], [8.009, 2.626, 20.86], [3.083, 7.878, 22.671], [1.125, 0.819, 18.868], [4.23, 2.626, 22.251], [1.542, 7.892, 19.036], [1.644, 0.874, 21.147], [8.717, 2.372, 17.973], [3.083, 0.873, 22.672], [8.478, 4.496, 15.265], [0.232, 9.626, 20.661], [5.524, 7.875, 22.617], [0.464, 8.179, 15.223], [7.879, 4.133, 17.159], [3.083, 4.378, 22.682], [4.232, 6.125, 22.25], [0.439, 6.091, 18.468], [5.483, 9.62, 20.658], [1.135, 9.313, 16.841], [10.127, 9.577, 14.164], [6.741, 4.325, 18.953], [0.239, 6.12, 20.668], [9.602, 4.714, 17.926], [0.274, 0.87, 22.62], [8.006, 9.622, 20.864], [3.802, 2.454, 16.718], [6.436, 9.683, 16.914], [1.319, 6.666, 16.734], [0.039, 1.229, 14.584], [3.681, 0.059, 13.601], [7.835, 7.972, 17.161], [9.19, 9.581, 11.993], [5.96, 2.024, 11.712], [5.062, 10.172, 11.121], [0.045, 1.385, 12.4]]}, "structure_after_r2SCAN": {"cell_angstrom": [10.5, 10.5, 28.0], "elements": "Si O Si O O Si Si O Si O O O O Si O Si O O O O Si O Si O O Si Si Si O O O O Si O O Si O O O Si O O O Si O Si O O O O O O O Si Si O O O O O O O Si Si Si O Si O O Si O O Hf Hf Hf Hf Hf O O O Hf Hf O Hf Hf O O O O O O Hf O O O O O O Hf Hf O Hf O O O O O O Hf O O O Hf O Hf O Hf Hf O O O O O Hf O Hf O O O O O Hf Hf O Hf Hf O O O O O O O O O O O Gd Gd Gd Gd O O O", "tags": "1111001010010000000001011110000101010010101000101011001100011111111100112221222221112211211212121111121211121212221211212212121212211221211121221111111111", "positions_angstrom": [[7.218, 4.806, 9.178], [4.105, 4.018, 11.653], [2.627, 4.617, 11.314], [2.504, 1.1, 12.214], [0.617, 8.298, 5.81], [5.634, 7.336, 8.491], [8.739, 5.618, 14.106], [6.863, 6.361, 8.94], [1.298, 1.78, 11.362], [8.092, 10.269, 7.886], [0.619, 5.64, 5.946], [4.923, 7.926, 9.797], [3.835, 1.949, 5.32], [0.667, 4.243, 6.776], [4.625, 6.351, 7.665], [8.202, 0.136, 6.292], [4.425, 3.103, 7.561], [7.179, 9.641, 5.48], [0.771, 4.534, 8.374], [8.822, 2.155, 8.521], [4.677, 1.736, 8.4], [6.06, 3.99, 9.954], [8.435, 2.931, 7.154], [2.796, 9.55, 9.601], [8.614, 7.441, 11.398], [3.163, 7.102, 12.905], [5.084, 3.036, 10.816], [1.352, 7.004, 6.406], [7.817, 1.752, 6.169], [5.42, 7.312, 5.318], [9.778, 3.491, 6.454], [0.267, 9.376, 10.485], [3.579, 0.453, 5.963], [2.226, 0.368, 14.924], [2.006, 3.444, 6.343], [4.004, 9.028, 10.496], [9.753, 10.49, 5.812], [1.272, 7.04, 8.039], [2.342, 5.802, 12.428], [5.799, 8.831, 5.885], [3.351, 8.37, 11.868], [2.869, 7.014, 5.857], [1.545, 3.424, 11.361], [7.788, 0.97, 8.935], [6.238, 1.427, 8.724], [0.658, 9.84, 6.308], [8.481, 4.904, 10.194], [2.009, 0.063, 5.753], [0.201, 6.176, 10.4], [0.725, 9.852, 7.917], [7.73, 0.4, 10.452], [7.098, 10.13, 12.731], [3.978, 0.544, 7.541], [3.627, 3.347, 6.166], [5.095, 2.358, 15.308], [1.272, 1.203, 9.825], [5.976, 8.555, 7.478], [4.214, 4.76, 5.567], [7.401, 4.099, 7.677], [4.05, 0.718, 18.45], [9.66, 7.37, 18.064], [4.112, 2.123, 9.866], [9.253, 6.008, 11.143], [1.2, 5.863, 9.184], [6.436, 0.438, 11.564], [7.252, 6.258, 14.019], [1.227, 10.096, 9.455], [8.633, 1.084, 15.072], [4.566, 9.791, 5.402], [4.319, 6.324, 6.062], [9.437, 5.342, 12.669], [2.613, 5.448, 9.906], [6.98, 4.124, 20.799], [9.567, 2.37, 21.897], [4.316, 9.373, 21.89], [5.546, 5.696, 14.796], [9.569, 9.37, 21.895], [8.42, 0.624, 22.323], [5.57, 5.871, 20.314], [2.849, 5.872, 20.51], [1.733, 4.124, 20.801], [5.408, 5.855, 18.209], [6.373, 2.384, 16.464], [0.196, 2.575, 18.164], [9.566, 5.869, 21.897], [5.611, 4.126, 22.274], [9.095, 9.732, 17.23], [4.314, 4.22, 18.309], [0.36, 7.625, 22.263], [4.25, 7.604, 18.538], [1.0, 2.058, 16.477], [1.733, 7.624, 20.794], [2.389, 7.866, 14.138], [8.419, 4.124, 22.325], [4.612, 6.707, 13.431], [0.36, 4.119, 22.271], [6.63, 0.652, 18.633], [3.786, 9.441, 16.717], [2.978, 7.656, 17.019], [2.569, 0.704, 16.827], [6.796, 5.631, 16.618], [6.982, 7.618, 20.795], [5.155, 3.813, 14.638], [2.846, 2.375, 20.513], [6.761, 7.605, 18.638], [5.126, 1.093, 14.386], [9.516, 6.807, 14.986], [0.322, 2.366, 20.315], [5.15, 2.444, 18.291], [8.101, 5.869, 20.503], [4.406, 6.398, 16.32], [5.567, 2.381, 20.314], [6.983, 0.623, 20.795], [2.846, 9.374, 20.502], [0.144, 9.16, 18.269], [5.609, 0.625, 22.262], [7.757, 0.601, 16.67], [5.277, 9.498, 18.216], [8.42, 7.616, 22.323], [1.449, 4.106, 18.706], [8.095, 2.375, 20.509], [3.17, 7.627, 22.32], [1.206, 0.575, 18.562], [4.317, 2.375, 21.9], [1.628, 7.645, 18.702], [1.73, 0.623, 20.796], [8.806, 2.114, 17.64], [3.17, 0.622, 22.321], [8.654, 4.293, 15.053], [0.318, 9.374, 20.31], [5.61, 7.624, 22.266], [0.601, 8.018, 14.968], [7.968, 3.871, 16.884], [3.169, 4.126, 22.33], [4.318, 5.874, 21.899], [0.524, 5.858, 18.133], [5.569, 9.369, 20.307], [1.23, 9.078, 16.573], [10.333, 9.42, 13.901], [6.831, 4.062, 18.648], [0.325, 5.868, 20.316], [9.668, 4.467, 17.686], [0.36, 0.618, 22.269], [8.092, 9.37, 20.513], [3.91, 2.229, 16.442], [6.506, 9.451, 16.597], [1.42, 6.427, 16.428], [0.152, 1.171, 14.338], [3.652, -0.152, 13.422], [7.915, 7.714, 16.762], [9.151, 9.464, 11.91], [5.978, 2.002, 11.705], [5.009, 10.183, 11.097], [-0.075, 1.44, 12.18]]}, "run_times": ["melt and quench of 2 cells with the learned potential PET-MAD, 64 runs (154 atoms): 1,945 to 4,539 s each on 4 vCPUs (AMD EPYC, Intel Xeon).", "r²SCAN relaxation in VASP, 128 runs (154 atoms): 628 to 22,147 s each on 16 vCPUs (AMD EPYC, Intel Xeon).", "HSE06 single point in VASP, 4 runs (154 atoms): 990 to 1,889 s each on 16 vCPUs (AMD EPYC)."]}